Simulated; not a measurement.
{"formula": "SrPb2US6", "space_group": "R3", "property": "orbital make-up of the electronic states", "method": {"name": "r²SCAN+rVV10, with Löwdin's projections of the states", "program": "our DFT code", "known_error": "In our tests on 61 crystals, our DFT code and VASP agreed within 0.05 eV on a centre and 1 point on a share nine times in ten, but another choice of orbitals often changes a share by 10 to 60% of itself, and typically moves a centre by 0.1 eV, or by 0.3 for an early metal's d and 0.7 for a metal's p."}, "notes": ["Our DFT code projects the states on free atoms' orbitals, made orthogonal by Löwdin's method, and our own script averages over energy, so counts and shares are approximate.", "A shell's centre is the mean energy of the middle 80% of its filled states, over all its element's atoms, and its marks are the means around their 10% and 90% points. Its count includes its share of the bonds, so a formally empty shell has one too.", "Energies are from the valence-band top, and states are counted down to −12 eV, or −17 for Pb 6s, Pb 6p, U 6d and S 3p. A shell may have gaps between its marks, so its centre is a mean and needn't be a level. Weight in a distant band can pull a mark far out, and the centre too.", "In reality the 5f states of U are much changed by spin–orbit coupling and by correlation, which are left out, so their figures are only a rough guide.", "The shares of the highest filled and the lowest empty state are means over any states that are degenerate with them. Those within 0.3 eV can differ, since a flatter band nearby can outweigh that state.", "The rest of the states lies in shells that aren't named, such as most elements' outer s, or in no orbital, as between the atoms. Most metals' empty p shells aren't projected on, so their neighbours' counts and shares take in part of that weight.", "The empty d shell of Sr is projected on for the shares, and not for the counts.", "The d shells of Sr and U are wide enough to take in part of the neighbours' states, so their weight in the filled states can be too high.", "These states are calculated without spin–orbit coupling, which would split Pb 6p.", "The remaining notes are on the crystal's structure and ground state.", "The ground state's two gaps alone don't show whether spin–orbit coupling has inverted the bands.", "Without spin–orbit coupling, the gap in r²SCAN+rVV10 of a compound of Pb, Bi or Po can be far wider than the real one, as it is in PbTe and Bi₂Te₃.", "With spin–orbit coupling a gap in r²SCAN+rVV10 is usually too narrow, unless the bands are inverted, so it needn't be nearer the real one than the gap without."], "values": {"filled_shells": {"Pb 6s": {"electrons_per_atom": 1.9, "centre_eV": -6.38, "lower_mark_eV": -9.2, "upper_mark_eV": -0.7}, "Pb 6p": {"electrons_per_atom": 1.5, "centre_eV": null, "lower_mark_eV": null, "upper_mark_eV": -1.3}, "U 6d": {"electrons_per_atom": 2.8, "centre_eV": null, "lower_mark_eV": null, "upper_mark_eV": -1.2}, "U 5f": {"electrons_per_atom": 2.8, "centre_eV": -1.15, "lower_mark_eV": -2.4, "upper_mark_eV": -0.3}, "S 3p": {"electrons_per_atom": 4.6, "centre_eV": -1.74, "lower_mark_eV": -3.4, "upper_mark_eV": -0.5}}, "shares_within_0.3_eV_of_the_valence_band_top_percent": {"S 3p": 71, "U 5f": 12, "Pb 6s": 10, "U 6d": 2, "Sr 4d": 1, "Pb 6p": 1, "the rest": 3}, "shares_within_0.3_eV_of_the_conduction_band_bottom_percent": {"U 5f": 94, "S 3p": 3, "Pb 6p": 2, "the rest": 1}, "shares_of_the_highest_filled_state_percent": {"S 3p": 66, "U 5f": 16, "Pb 6s": 11, "Pb 6p": 1, "U 6d": 1, "the rest": 4}, "shares_of_the_lowest_empty_state_percent": {"U 5f": 98, "Pb 6p": 1, "S 3p": 1}}, "structure": {"cell": {"a": 7.23, "c": 18.391}, "sites": [["Sr", "3a", 0, 0, 0], ["Pb", "3a", 0, 0, 0.2053], ["Pb", "3a", 0, 0, 0.7161], ["U", "3a", 0, 0, 0.5106], ["S", "9b", 0.0037, 0.7241, 0.5982], ["S", "9b", 0.0605, 0.3479, 0.1035]], "relaxed_in": "r²SCAN+rVV10", "starting_structure": "a calculated one from the Alexandria database"}, "ground_state": {"method": "r²SCAN+rVV10", "program": "our DFT code", "energy_above_hull_meV_per_atom": 87, "magnetic_order": "none"}, "notes_on_the_results": {"notes": ["Part of Pb 6p lies far down, among the s bands, which pull its lower mark down to −11.5 eV, and can pull its centre too, which comes out at −3.63 eV, so neither is given as a value.", "Part of U 6d lies far down, among the s bands, which pull its lower mark down to −11.8 eV, and can pull its centre too, which comes out at −4.51 eV, so neither is given as a value."]}, "run_times": {"this_property": ["Our DFT code, r²SCAN+rVV10 single point with density of states, 2 runs (10 atoms, 5×5×5 k-mesh, 10×10×10 k-mesh for the density of states): 40 to 44 s each on 16 vCPUs.", "Of these, the runs added for the analysis of the shells (methods run: r²SCAN+rVV10) used 11 vCPU-minutes.", "Of these, the runs added for the analysis of the band edges (methods run: r²SCAN+rVV10) used 12 vCPU-minutes.", "A calculation may also rest on runs that weren't added for it."]}}